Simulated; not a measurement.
{"material": "amorphous Si₆₂Ge₂₄B₁₄ oxide", "family": "silicate glasses and oxynitrides", "design": {"base": "Si", "second": "B", "second_percent": 14, "third": "Ge", "third_percent": 24, "fourth": null, "fourth_percent": 0, "nitrogen": 0}, "nominal_atomic_percent": {"B": 4.78, "Ge": 8.19, "O": 65.87, "Si": 21.16}, "method": "One cell of this glass, which learned potentials quenched from the melt and DFT then relaxed. One cell's values scatter about the glass's. Springs kept the hot anions from pairing. So fast a quench leaves more disorder than a real glass has, and the composition may really crystallise or unmix. VASP then calculated the cells in r²SCAN+rVV10 at one k-point, without spin. A cell counts as relaxed if no force is over 0.15 eV/Å. A learned potential proposes how the ions follow a strain or a field, and directions in which it slides are pinned. That can leave one cell's modulus a fifth too high. The moduli are Voigt's averages, an upper bound. Neighbours are counted within 1.32 times the cation's usual distance to its three nearest anions, and their means are over the cations. The mean bond length averages each kind of bond's median. The formation energy is from the elements' crystals and molecules, whose runs had their own cutoff and k-meshes, with no correction. The electrons' responses are plain r²SCAN's. The spectrum is of independent electrons on a finer mesh, with the empty bands raised by HSE06's shift. Tauc's line is fitted where α is 30,000 to 100,000 per cm, and no gap is given where it ends well below the cells' lowest transitions. The index is at 633 nm, from ε∞ in a finite field, with that spectrum's dispersion.", "check_against_measurements": {"summary": "Against measurements on dense films and bulk glasses of oxides and oxynitrides, this method's mean error, and its root-mean-square error in a change, were: density 1% low and 5% (45 cases); Young's modulus 18% low and 21% (29 cases); index 1% high and 3% (34 cases); dielectric constant κ 3% low and 37% (76 cases); Tauc gap 13% low and 23% (31 cases, and 1 with no value). Over amorphous materials of all sorts, they were 1% high and 2% for 50 bond lengths, and 1% high and 13% for 53 coordination numbers. No formation energy or thermal conductivity was compared.", "properties": {"density": {"bar": "met", "least_change_taken_as_resolved": "12%"}, "Young's modulus": {"bar": "missed, with an error in a change of 21% (23% among films), against a bar of 11% and 64% for predicting no change", "least_change_taken_as_resolved": "26%"}, "refractive index": {"bar": "missed, with an error in a change of 4.1% among films, against a bar of 3.5% and 19% for predicting no change", "least_change_taken_as_resolved": "7%"}, "dielectric constant κ": {"bar": "missed, with an error in a change of 37% (45% among films), against a bar of 15% and 90% for predicting no change", "least_change_taken_as_resolved": "45%"}, "Tauc gap": {"bar": "missed, with an error in a change of 23%, against a bar of 9% and 39% for predicting no change", "least_change_taken_as_resolved": "26%"}, "mean bond length": {"bar": "missed, with an error in a change of 2.7% among films, against a bar of 2% and 22% for predicting no change", "least_change_taken_as_resolved": "4%"}, "mean coordination number": {"bar": "missed, with an error in a change of 13% (15% among films), against a bar of 10% and 69% for predicting no change", "least_change_taken_as_resolved": "17%"}}}, "atoms_in_the_cell": {"B": 4, "Ge": 9, "O": 66, "Si": 21}, "density_g_per_cm3": 2.666, "mean_coordination": 3.941, "mean_bond_length_angstrom": 1.633, "formation_energy_ev_per_atom": -2.548, "static_dielectric_constant": 4.626, "refractive_index": 1.52, "tauc_gap_ev": 5.993, "electronic_dielectric_constant": 2.28, "hse06_gap_between_levels_at_gamma_ev": 3.994, "failures": ["It gave no elastic constants. They came out unstable, which this method's noise can cause."], "structure_from_the_learned_potential": {"cubic_cell_side_angstrom": 11.394, "positions_angstrom": {"B": [[7.148, 9.727, 0.302], [9.124, 8.228, 0.364], [3.78, 8.22, 4.068], [1.379, 0.23, 5.319]], "Ge": [[7.925, 3.649, 0.046], [10.256, 0.466, 6.322], [1.678, 4.087, 9.0], [3.182, 1.797, 7.011], [7.023, 5.596, 1.9], [8.079, 10.284, 7.559], [5.248, 4.585, 4.001], [2.448, 8.308, 1.548], [5.088, 9.746, 2.172]], "O": [[6.833, 11.053, 11.273], [0.307, 9.305, 8.478], [9.569, 6.988, 3.963], [2.111, 3.574, 3.928], [7.576, 5.15, 10.687], [4.082, 4.635, 2.679], [0.411, 3.241, 9.825], [8.528, 9.43, 0.278], [2.364, 9.892, 9.995], [4.823, 9.016, 3.718], [9.122, 10.575, 6.158], [8.148, 6.576, 6.107], [0.077, 0.067, 5.078], [2.798, 9.083, 7.492], [4.772, 10.506, 6.22], [6.967, 3.884, 1.537], [2.642, 8.093, 3.279], [11.003, 2.623, 4.006], [9.678, 4.933, 9.379], [7.228, 2.145, 10.941], [1.782, 4.276, 1.423], [4.469, 4.991, 5.508], [4.171, 8.57, 0.972], [11.094, 0.407, 7.867], [8.364, 2.203, 3.732], [4.813, 1.742, 6.437], [2.291, 10.643, 5.388], [2.008, 5.992, 5.829], [9.35, 7.246, 8.449], [9.186, 10.391, 8.931], [6.865, 0.169, 7.357], [6.451, 0.593, 4.703], [3.945, 11.059, 2.06], [1.414, 9.608, 1.038], [0.868, 5.329, 8.1], [2.927, 4.965, 9.833], [9.566, 2.044, 6.073], [6.573, 1.195, 2.087], [9.212, 4.444, 4.874], [2.718, 3.126, 7.925], [0.062, 5.378, 11.214], [4.51, 6.991, 10.208], [0.017, 10.959, 10.45], [5.898, 6.638, 1.088], [3.192, 2.152, 2.07], [2.231, 0.571, 0.226], [6.713, 9.584, 1.773], [11.358, 5.964, 2.384], [10.78, 6.182, 6.069], [1.82, 1.607, 5.553], [4.805, 1.313, 0.155], [3.885, 6.317, 7.682], [8.952, 7.201, 10.903], [7.324, 8.755, 7.353], [9.985, 8.041, 1.472], [0.574, 3.826, 6.073], [3.917, 7.582, 5.262], [1.987, 6.819, 0.85], [2.092, 7.404, 9.28], [7.182, 6.355, 8.64], [5.813, 2.95, 4.067], [8.743, 5.776, 1.858], [6.486, 5.722, 3.585], [9.679, 3.35, 0.091], [6.34, 8.779, 10.886], [2.881, 0.247, 7.705]], "Si": [[3.561, 0.929, 1.089], [8.002, 7.271, 7.578], [9.914, 6.742, 2.407], [3.586, 6.231, 6.092], [9.492, 2.873, 4.658], [6.414, 1.074, 0.436], [3.383, 6.417, 9.227], [1.843, 8.908, 8.812], [10.801, 10.593, 8.968], [6.802, 1.764, 3.582], [5.351, 7.664, 11.383], [9.389, 6.036, 5.252], [2.821, 3.658, 2.468], [5.785, 0.399, 6.165], [0.929, 5.619, 1.134], [3.251, 10.384, 6.7], [8.559, 6.178, 9.66], [10.604, 4.213, 10.46], [1.467, 10.626, 11.135], [0.961, 2.954, 4.808], [0.683, 5.396, 6.514]]}}, "structure_relaxed_by_dft": {"cubic_cell_side_angstrom": 11.343, "positions_angstrom": {"B": [[7.14, 9.685, 0.267], [9.117, 8.208, 0.351], [3.797, 8.177, 4.062], [1.362, 0.213, 5.277]], "Ge": [[7.89, 3.63, 0.057], [10.193, 0.457, 6.292], [1.664, 4.052, 8.961], [3.156, 1.78, 6.963], [7.01, 5.572, 1.901], [8.018, 10.237, 7.536], [5.239, 4.564, 3.996], [2.453, 8.274, 1.547], [5.096, 9.711, 2.168]], "O": [[6.781, 10.995, 11.174], [0.284, 9.262, 8.456], [9.526, 6.993, 3.947], [2.113, 3.596, 3.92], [7.52, 5.148, 10.685], [4.081, 4.651, 2.664], [0.39, 3.197, 9.774], [8.528, 9.415, 0.242], [2.353, 9.86, 9.951], [4.839, 8.98, 3.713], [9.066, 10.5, 6.132], [8.077, 6.537, 6.078], [0.058, 0.047, 5.059], [2.764, 9.017, 7.453], [4.754, 10.436, 6.195], [6.944, 3.854, 1.556], [2.658, 8.041, 3.271], [10.959, 2.617, 3.962], [9.6, 4.889, 9.337], [7.199, 2.141, 10.856], [1.785, 4.245, 1.397], [4.447, 4.949, 5.499], [4.17, 8.55, 0.955], [11.037, 0.419, 7.837], [8.327, 2.187, 3.686], [4.787, 1.726, 6.391], [2.292, 10.588, 5.338], [1.99, 5.982, 5.812], [9.286, 7.225, 8.409], [9.123, 10.362, 8.905], [6.829, 0.19, 7.325], [6.422, 0.561, 4.653], [3.942, 11.016, 2.061], [1.408, 9.564, 1.038], [0.851, 5.314, 8.086], [2.907, 4.916, 9.823], [9.515, 2.043, 6.034], [6.545, 1.171, 2.048], [9.163, 4.438, 4.817], [2.691, 3.137, 7.843], [0.065, 5.358, 11.144], [4.497, 6.932, 10.181], [0.006, 10.927, 10.42], [5.866, 6.627, 1.135], [3.204, 2.153, 2.092], [2.213, 0.588, 0.243], [6.72, 9.542, 1.748], [11.334, 5.943, 2.377], [10.709, 6.165, 6.055], [1.803, 1.598, 5.506], [4.773, 1.321, 0.135], [3.859, 6.272, 7.67], [8.924, 7.161, 10.867], [7.246, 8.715, 7.331], [9.978, 8.024, 1.46], [0.56, 3.812, 6.051], [3.934, 7.542, 5.257], [2.003, 6.787, 0.828], [2.074, 7.364, 9.277], [7.125, 6.307, 8.612], [5.774, 2.918, 4.037], [8.73, 5.754, 1.853], [6.493, 5.697, 3.598], [9.64, 3.332, 0.119], [6.346, 8.71, 10.815], [2.836, 0.234, 7.665]], "Si": [[3.548, 0.938, 1.096], [7.93, 7.233, 7.545], [9.895, 6.728, 2.402], [3.57, 6.196, 6.08], [9.448, 2.865, 4.613], [6.379, 1.069, 0.399], [3.358, 6.368, 9.213], [1.822, 8.861, 8.781], [10.739, 10.56, 8.941], [6.77, 1.74, 3.542], [5.338, 7.622, 11.338], [9.33, 6.022, 5.222], [2.825, 3.662, 2.462], [5.753, 0.388, 6.12], [0.942, 5.592, 1.113], [3.228, 10.319, 6.665], [8.509, 6.156, 9.623], [10.55, 4.182, 10.412], [1.456, 10.592, 11.094], [0.96, 2.953, 4.78], [0.666, 5.381, 6.499]]}}, "run_times": ["melt and quench on the learned potential PET-MAD-S 1.6 (with VASP's single points, to correct its pressure), 6 runs (97 to 102 atoms): 7,859 to 9,323 s each on 4 vCPUs (AMD EPYC).", "r²SCAN+rVV10 relaxation in VASP, 6 runs (97 to 102 atoms): 608 to 1,764 s each on 16 vCPUs (AMD EPYC, Intel Xeon).", "r²SCAN response to a field in VASP, 4 runs (97 to 102 atoms): 900 to 2,322 s each on 16 vCPUs (AMD EPYC, Intel Xeon).", "r²SCAN+rVV10 force constants in VASP, 4 runs (97 to 102 atoms): 886 to 2,723 s each on 16 vCPUs (AMD EPYC, Intel Xeon).", "r²SCAN+rVV10 elastic constants in VASP, 5 runs (97 to 102 atoms): 1,452 to 3,715 s each on 16 vCPUs (AMD EPYC, Intel Xeon).", "HSE06 levels in VASP, 4 runs (97 to 102 atoms): 176 to 258 s each on 16 vCPUs (AMD EPYC).", "r²SCAN optical spectrum in VASP, 4 runs (97 to 102 atoms): 579 to 1,012 s each on 16 vCPUs (AMD EPYC, Intel Xeon).", "r²SCAN response to a field in VASP (again, by damped steps, as the Born charges had missed their sum rule), 2 runs (97 to 100 atoms): 1,639 to 2,908 s each on 16 vCPUs (AMD EPYC, Intel Xeon).", "r²SCAN+rVV10 elastic constants in VASP, with no result: 2,100 s on 16 vCPUs (AMD EPYC)."]}